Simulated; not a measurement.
{"film": "amorphous SiOₓ with x = 1.75", "guest": "Sn", "method": "Plane-wave PAW DFT in our DFT code, at Γ, in fixed periodic cells with one added atom of the guest. Many starts were proposed by a learned potential, and r²SCAN found every structure here, with a cutoff of 330 eV, coarse grids and a held total spin. Energies are single points at those structures, with a free spin and the program's search for lower electronic states, in r²SCAN, r²SCAN+rVV10 and PBEsol at 570 eV, and in HSE06 and DD-PBE0 at 510 eV. (The cutoffs are smooth, and the program's warnings quote their upper ends, 10% higher.) Another method may prefer another site, spin or path than r²SCAN's. DD-PBE0 is PBE0 with 1/ε∞ of exact exchange, here 0.43. A full shell with a wide gap was tested for a magnetic state only in r²SCAN. There is no spin–orbit coupling, and no thermal or zero-point term. A cell's highest filled and lowest empty Kohn–Sham levels are given where they lie at the guest, shifted for its images, which can put them outside the gap.", "cells": "The film is modelled by 5 periodic cells, with no surface, which were chosen from 12 for a low energy and a wide gap. Each was built from chosen groups, with no dangling bond, by Wooten, Winer and Weaire's bond switching on our own rough springs, at a chosen 2.2 g/cm³, so its chemistry is assumed, and a deposited film has more defects. The learned potential PET-MAD-S 1.6 then relaxed each, with or without a brief anneal, and kept whichever of 30 or more local disturbances lowered it, and r²SCAN+rVV10 relaxed it to zero stress. This record uses 2 of them.", "check_against_measurements": "We found no measured energy of solution or charge level to check these against. Ten ions' bonds in silica, two silicate glasses and As₂Se₃ were a mean of 3.7% from those in X-ray absorption, and mostly too long, which missed our mark of 3%. The measured ions have compensating charges nearby, which these lack, and six are in a glass of another composition.", "known_errors": "Cells scatter by a median 0.14 eV, and in 10 trials another seed's first search moved the stablest energy by a mean of 0.15 eV (each about 6% of a typical one), and at worst by 0.65 eV. In cells four times as large, 9 energies at charge +1 moved by a mean of 0.02 eV (about 1%), 16 at +2 by 0.10 eV (2%), and 10 at higher charges by 0.25 eV (5%), and at worst by 0.53 eV. About a tenth of charged sites have a potential that is centred away from the guest, and can be further off. VASP's r²SCAN, at the same structures, differed from 21 energies of solution by a mean of 0.04 eV (1.5%). A search twice as hard found a site over 0.1 eV lower for 16 of 81 charges, and ended that much higher for 3. Real films have rarer and deeper sites, and other defects, than a few small cells do, and their density may differ.", "film_alone": {"atoms_in_a_cell": {"Si": 40, "O": 70}, "density_g_per_cm3": 2.28, "r²SCAN_permittivity_at_Γ_as_a_median_of_three_cells": {"static": 4.16, "optical": 2.35}, "gap_at_Γ_eV": {"r²SCAN": 4.88, "r²SCAN+rVV10": 4.83, "PBEsol": 4.38, "HSE06": 5.78, "DD-PBE0": 8.06}}, "definitions": "An energy of solution is that of moving one atom from its own crystal (white (β) Sn, relaxed in each semilocal method on a dense mesh), or from the vacuum, to the lowest site found in a cell. Any electrons go to or from the middle of that method's gap. A real contact sets another Fermi level, and each eV higher adds the charge × 1 eV, so a negative energy needn't mean that the metal dissolves. A charge is the whole cell's, and needn't be the guest's oxidation state. Its images are corrected by Kumagai and Oba's scheme. Charges from 0 to +3 were tried. A learned potential relaxed over 100 starts in a cell, in its voids and its bonds, and at each charge r²SCAN relaxed the lowest few and some others. The guest replaces no atom, so a slow reaction with the film could end lower. A charge has values only if r²SCAN leaves no loose electron, hole or spin in the film in at least half of the cells, though the film's own bonds may take up or give a pair of electrons. A level under 0 or over the gap lies in a band. Two of the film's atoms count as bonded up to 0.33 Å over their covalent radii's sum, unless both are Si, Ge, B or P and they share two or more N, O or C neighbours. A bond is listed as broken or made only if their distance also changes by over 0.5 Å, and a metal's contacts with metals, Si or Ge aren't listed.", "stablest_charge_at_mid-gap": {"r²SCAN": "0", "r²SCAN+rVV10": "0", "PBEsol": "0", "HSE06": "0", "DD-PBE0": "0"}, "references'_moments_μB": {"the_free_atom": 2.0}, "mean_charge_levels_over_the_valence_edge_eV": {"r²SCAN": {"+2/+1": 0.89, "+1/0": 2.03}, "r²SCAN+rVV10": {"+2/+1": 0.88, "+1/0": 2.02}, "PBEsol": {"+2/+1": 0.95, "+1/0": 1.7}, "HSE06": {"+2/+1": 1.48, "+1/0": 2.61}, "DD-PBE0": {"+2/+1": 2.63, "+1/0": 3.91}}, "methods_agree_on": {"the_stablest_charge": true, "the_sign_from_its_crystal": true, "the_sign_from_the_free_atom": true}, "by_charge": {"+1": {"mean_from_its_crystal_eV": {"r²SCAN": 2.76, "r²SCAN+rVV10": 2.63, "PBEsol": 2.91}, "mean_from_the_free_atom_eV": {"r²SCAN": -0.37, "r²SCAN+rVV10": -0.76, "PBEsol": -0.66, "HSE06": -0.21, "DD-PBE0": -0.24}, "r²SCAN_lowest_sites": {"cell 1": {"from_its_crystal_eV": 2.83, "charge_correction_in_that_eV": 0.39, "film's_bonds_changed": "none", "neighbours_Å": "O 2.46, O 2.52", "cell's_moment_μB": 1.0, "guest's_Hirshfeld_moment_μB": 0.8, "highest_filled_level": {"over_the_film's_valence_edge_eV": 0.95, "share_on_the_guest": 0.76}, "lowest_empty_level": {"over_the_film's_valence_edge_eV": 2.74, "share_on_the_guest": 0.7}}}}, "+2": {"mean_from_its_crystal_eV": {"r²SCAN": 4.31, "r²SCAN+rVV10": 4.16, "PBEsol": 4.15}, "mean_from_the_free_atom_eV": {"r²SCAN": 1.18, "r²SCAN+rVV10": 0.77, "PBEsol": 0.58, "HSE06": 1.2, "DD-PBE0": 1.16}, "r²SCAN_lowest_sites": {"cell 1": {"from_its_crystal_eV": 4.43, "charge_correction_in_that_eV": 1.54, "film's_bonds_changed": "none", "neighbours_Å": "O 2.31, O 2.33, O 2.34, O 2.60", "cell's_moment_μB": 0, "lowest_empty_level": {"over_the_film's_valence_edge_eV": 1.71, "share_on_the_guest": 0.57}, "atoms_within_3.6_Å_of_the_guest_xyz": "O 1.04 -0.58 -1.98; O -1.17 -2.00 -0.20; O 0.97 -1.93 0.90; O 1.97 0.23 1.69; Si -0.38 -2.92 0.92; O -0.99 0.91 -2.84; Si 0.61 0.72 -3.00; O -2.73 -0.47 -1.48; Si 2.26 -1.39 1.83; O 1.44 1.89 -2.29; Si -2.73 -1.99 -0.88"}, "cell 2": {"charge_correction_in_that_eV": 1.54, "film's_bonds_changed": "none", "neighbours_Å": "O 2.24, O 2.46, O 2.48", "cell's_moment_μB": 0, "lowest_empty_level": {"over_the_film's_valence_edge_eV": 1.07, "share_on_the_guest": 0.6}}}}}, "charges_with_no_value": {"+3": "In r²SCAN a hole lies in the film, or in a new bond between its anions, in most or all of the cells."}, "doubts": ["Some of these results are doubtful; see the notes after them."], "notes_on_the_results": {"doubts": ["No lower charge than the stablest was tried."]}, "run_times": ["the guest's starting places, by geometry alone, 2 runs: 12 s each on 4 vCPUs (AMD EPYC 9755).", "relaxations with a learned potential, and not DFT, 16 runs (111 atoms): 3 to 23 s each on one shared H100.", "relaxations at each charge, in r²SCAN at the searches' cutoff, in our DFT code, 2 runs (111 atoms): 80 to 84 s each on one H100.", "single points in r²SCAN, then r²SCAN+rVV10, then PBEsol, with the search for lower states, in our DFT code, 8 runs (110 to 111 atoms): 52 to 249 s each on 8 vCPUs (AMD EPYC, AMD EPYC 9755).", "single points in HSE06, then DD-PBE0, with the search for lower states, in our DFT code, 2 runs (110 atoms): 16 to 18 s each on one H200.", "single points in HSE06, then DD-PBE0, with the search for lower states, in our DFT code, 6 runs (111 atoms): 14 to 50 s each on one H100.", "relaxations of the film with the guest taken out, in r²SCAN at the searches' cutoff, in our DFT code, 2 runs (110 atoms): 190 to 288 s each on 4 vCPUs (AMD EPYC 9755).", "the free atom in r²SCAN, in our DFT code (1 atoms): 185 s on 8 vCPUs (AMD EPYC).", "the free atom in r²SCAN+rVV10, in our DFT code (1 atoms): 380 s on 8 vCPUs (AMD EPYC).", "the free atom in PBEsol, in our DFT code (1 atoms): 100 s on 8 vCPUs (AMD EPYC).", "the free atom in HSE06, in our DFT code (1 atoms): 107 s on 8 vCPUs (AMD EPYC).", "the free atom in DD-PBE0, in our DFT code (1 atoms): 76 s on 8 vCPUs (AMD EPYC 9755).", "the guest's own crystal, relaxed in r²SCAN, in our DFT code (4 atoms): 27 s on 8 vCPUs (AMD EPYC).", "the guest's own crystal, relaxed in r²SCAN+rVV10, in our DFT code (4 atoms): 42 s on 8 vCPUs (AMD EPYC).", "the guest's own crystal, relaxed in PBEsol, in our DFT code (4 atoms): 17 s on 8 vCPUs (AMD EPYC)."]}